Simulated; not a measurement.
{"material": "amorphous SiO₂/largely crystalline HfO₂ with an oxide layer of 50% Nb and 50% P", "family": "dipole layers between amorphous silica and largely crystalline hafnia", "design": {"dopant": "P", "codopant": "Nb", "share": 50}, "added_cations_1e14_per_cm2": {"Nb": 3.63, "P": 3.63}, "method": "Learned potentials made this structure. NEP89 quenched the two films, and PET-MAD relaxed them, and then, with every mass set to 25 u, melted the middle of the stack at 5000 K, held it at 3200 K for 4.5 ps, cooled it to 1400 K in 9 ps and then to 100 K, and relaxed it. r²SCAN at 500 eV (PAW, Γ point, dipole correction) then relaxed it for up to 12 steps, towards 0.12 eV/Å. Atoms tagged 0 stayed where the potentials put them, and those tagged 2 moved as one body. The undoped stacks' and crystalline oxides' values were calculated beforehand in the DFT code, with the same PAW files. A threshold shift is the vacuum step of a blank, which is the same stack with a layer of HfO₂, less this stack's. In trials with P alone, no chain of bonds joined the silica to the hafnia in 3 of 16 cells. The shift of such a cell is that of two separate faces with the oxide between them, and not of a bonded gate stack.", "check_against_measurements": "This method missed its check: for six elements, differences between mean shifts were 0.32 V off, where 0.25 was allowed and predicting no change gives 0.44. That supports a large change's direction, and not its size. The other quantities are unchecked. No measured shift was compared for Nb. No measured shift was compared for P.", "limits": "There is no silicon channel, gate metal or fixed charge, and the layer was put at the interface by hand. The potentials have no explicit long-range electrostatics. PET-MAD's energies favour large dipoles more than r²SCAN's do, so it probably exaggerates differences between layers. The slab's free faces can set its gap. The melt's height is fixed by an assumed volume for each oxide, which the added thickness mostly repeats.", "note": "This is one small glass. Its step scatters from glass to glass by 0.6 to 1.2 V, depending on the layer, so only the mean of many is a prediction. A state's shares are as the DFT code divides it among the atoms, and another division would give other shares.", "zero_of_the_shifts": "The blank only adds HfO₂ to HfO₂, which should shift nothing, yet its vacuum step lies 0.26 ± 0.05 V from that of the stack with no layer, for an unknown cause. So the zero of these shifts is unsure by about that much, and those from the blank were mostly more negative than the measured ones.", "threshold_shift_of_all_cells_V": {"mean": -0.368, "standard_error": 0.099, "cells": 125, "mean_from_the_stack_with_no_layer": -0.098}, "r2SCAN": {"vacuum_step_hafnia_less_silica_eV": -0.664, "slab_gap_eV": 2.908, "highest_filled_state_shares": {"Si": 0.0, "O": 0.95, "Hf": 0.05, "Nb": 0.0, "P": 0.0}, "lowest_empty_state_shares": {"Si": 0.0, "O": 0.3, "Hf": 0.03, "Nb": 0.65, "P": 0.01}, "threshold_shift_V": -0.809, "largest_force_left_eV_per_angstrom": 0.219, "dopants": {"Nb": {"effective_coordination_number": 4.57, "oxygen_bond_angstrom": 1.921, "share_of_its_oxygens_on_Si": 0.1, "share_of_its_oxygens_on_Hf": 0.75}, "P": {"effective_coordination_number": 3.97, "oxygen_bond_angstrom": 1.537, "share_of_its_oxygens_on_Si": 0.12, "share_of_its_oxygens_on_Hf": 0.69}}, "Si_O_Si_bridges": 46, "oxygens_on_one_Si": 4, "O_O_bonds": 0}, "structure_from_the_learned_potentials": {"cell_angstrom": [10.5, 10.5, 30.0], "elements": "Si Si O O O O O Si O O Si O O O Si O O O Si O O Si Si O O O O Si O O O O Si O Si O Si O Si O O O O O Si O Si Si Si O O Si Si O O O O O O Si O O O O O Si O Si Si O Si O O O O Hf O Hf Hf Hf O O O O O O Hf Hf Hf O O O Hf Hf Hf O O O O O Hf O O O O Hf Hf O O Hf O Hf O O O Hf Hf O O O Hf Hf O O Hf O Hf Hf O Hf O Hf O O O O O O O O O O O O Nb O O O P O O O Nb O O P O O O O O O P P Nb O O O O Nb O O", "tags": "0001110101000000110010010001101100011110110111111000000001011011000101102221221221121121121221121121222211112222121212121211112221221111111122221111111111111111111111111111", "positions_angstrom": [[7.484, 8.54, 6.154], [7.099, 0.85, 6.143], [1.597, 6.34, 5.812], [5.228, 0.655, 11.869], [5.232, 4.541, 12.131], [9.999, 9.851, 12.124], [4.735, 9.194, 8.82], [2.729, 8.7, 11.769], [6.748, 2.186, 5.276], [8.508, 4.31, 16.691], [2.865, 2.581, 6.279], [6.34, 3.605, 7.387], [8.898, 7.745, 6.201], [1.711, 3.65, 5.842], [1.023, 4.974, 6.453], [5.766, 0.5, 7.042], [2.568, 5.092, 12.262], [8.59, 7.255, 13.281], [5.43, 6.338, 5.918], [4.28, 2.982, 5.639], [6.769, 2.669, 11.052], [6.027, 9.98, 8.293], [9.657, 0.68, 7.973], [7.848, 5.046, 11.888], [5.428, 6.012, 7.533], [2.886, 7.628, 7.769], [1.308, 4.886, 8.055], [3.713, 4.038, 11.783], [1.18, 6.262, 10.39], [9.919, 5.189, 6.261], [6.469, 0.478, 9.482], [10.437, 5.562, 12.648], [6.574, 5.019, 8.169], [10.076, 2.051, 8.767], [5.82, 3.424, 5.846], [1.504, 2.982, 10.151], [6.522, 1.063, 10.987], [3.413, 2.524, 12.386], [1.33, 6.118, 11.996], [6.456, 7.503, 5.488], [3.434, 1.264, 10.094], [9.916, 4.477, 9.791], [7.07, 8.876, 7.702], [1.622, 7.682, 12.437], [6.576, 4.278, 11.229], [6.446, 4.898, 9.748], [8.838, 5.66, 13.014], [3.66, 1.053, 11.697], [9.341, 0.355, 10.999], [3.097, 2.569, 7.878], [2.08, 8.963, 5.682], [1.762, 10.338, 6.513], [2.645, 7.499, 6.164], [8.332, 1.097, 7.162], [2.472, 10.2, 7.957], [7.482, 9.965, 5.342], [10.321, 6.966, 8.212], [2.604, 8.644, 10.17], [4.007, 6.961, 5.474], [0.395, 5.673, 9.143], [2.732, 10.29, 12.153], [2.395, 1.121, 5.758], [9.459, 10.322, 9.419], [3.804, 3.874, 10.147], [0.201, 0.15, 6.842], [9.241, 6.435, 7.091], [7.943, 5.784, 7.782], [10.411, 2.922, 10.027], [3.154, 8.936, 8.69], [9.834, 1.928, 11.2], [2.937, 2.68, 9.465], [5.884, 4.93, 5.19], [5.677, 4.208, 22.794], [5.68, 7.709, 22.787], [8.205, 0.715, 22.988], [0.191, 7.626, 20.706], [8.202, 7.713, 22.985], [4.421, 0.708, 24.371], [3.057, 6.364, 19.453], [9.67, 4.211, 24.383], [2.951, 7.705, 22.978], [9.041, 7.213, 18.256], [6.98, 6.107, 21.21], [0.43, 0.721, 22.79], [5.144, 0.599, 19.803], [8.317, 9.335, 17.301], [4.422, 4.206, 24.376], [7.08, 0.741, 20.388], [3.77, 9.917, 16.171], [5.711, 2.46, 24.751], [9.894, 5.779, 20.359], [0.426, 4.209, 22.8], [9.671, 7.712, 24.372], [10.452, 9.818, 17.01], [9.067, 5.114, 18.462], [3.271, 2.454, 24.806], [1.721, 9.502, 21.043], [9.607, 0.907, 16.42], [0.462, 9.463, 24.734], [1.928, 9.299, 16.957], [1.839, 9.459, 23.267], [0.428, 7.707, 22.789], [2.955, 0.712, 22.98], [3.272, 9.456, 24.792], [3.985, 8.209, 19.776], [0.067, 0.475, 20.694], [6.07, 4.303, 20.511], [2.088, 4.501, 19.137], [8.521, 5.967, 24.804], [9.674, 0.712, 24.374], [5.681, 0.719, 22.792], [1.835, 2.459, 23.28], [6.766, 8.103, 18.903], [5.71, 9.46, 24.738], [1.283, 2.437, 21.101], [7.087, 5.961, 23.276], [7.583, 0.808, 16.241], [8.202, 4.212, 22.997], [4.94, 3.215, 19.2], [3.272, 5.961, 24.802], [2.491, 9.504, 19.081], [7.089, 9.463, 23.275], [7.307, 4.689, 19.058], [1.799, 5.968, 21.138], [5.834, 7.69, 20.672], [6.856, 2.546, 21.196], [4.419, 7.706, 24.366], [1.834, 5.956, 23.279], [8.523, 9.462, 24.803], [5.179, 6.581, 16.043], [0.461, 5.963, 24.75], [7.087, 2.462, 23.282], [4.217, 2.705, 16.692], [6.846, 9.395, 21.198], [7.039, 1.365, 18.237], [1.793, 2.602, 17.176], [8.948, 1.268, 20.136], [9.592, 9.198, 20.739], [0.674, 0.002, 18.815], [3.484, 5.822, 17.414], [8.523, 2.461, 24.81], [5.71, 5.96, 24.743], [0.463, 2.458, 24.753], [2.951, 4.208, 22.994], [0.75, 4.179, 20.565], [7.124, 7.154, 16.644], [7.418, 2.609, 15.273], [8.5, 4.716, 14.306], [2.861, 2.455, 16.016], [3.735, 9.153, 14.292], [2.536, 3.829, 15.31], [4.558, 8.238, 16.837], [9.135, 9.059, 13.695], [5.569, 0.414, 16.402], [7.892, 10.103, 14.515], [7.768, 7.943, 17.773], [5.8, 7.653, 14.269], [10.297, 8.926, 15.062], [7.818, 0.31, 11.579], [3.685, 6.636, 14.54], [0.422, 5.396, 17.118], [2.789, 1.167, 15.25], [7.631, 4.122, 15.479], [4.351, 7.831, 13.817], [1.987, 4.591, 17.118], [3.492, 0.429, 18.015], [4.14, 7.921, 12.26], [6.292, 4.843, 15.55], [4.663, 5.826, 20.405], [5.087, 1.61, 18.245], [1.459, 7.676, 19.099], [10.148, 3.58, 19.249]]}, "structure_after_r2SCAN": {"cell_angstrom": [10.5, 10.5, 30.0], "elements": "Si Si O O O O O Si O O Si O O O Si O O O Si O O Si Si O O O O Si O O O O Si O Si O Si O Si O O O O O Si O Si Si Si O O Si Si O O O O O O Si O O O O O Si O Si Si O Si O O O O Hf O Hf Hf Hf O O O O O O Hf Hf Hf O O O Hf Hf Hf O O O O O Hf O O O O Hf Hf O O Hf O Hf O O O Hf Hf O O O Hf Hf O O Hf O Hf Hf O Hf O Hf O O O O O O O O O O O O Nb O O O P O O O Nb O O P O O O O O O P P Nb O O O O Nb O O", "tags": "0001110101000000110010010001101100011110110111111000000001011011000101102221221221121121121221121121222211112222121212121211112221221111111122221111111111111111111111111111", "positions_angstrom": [[7.484, 8.54, 6.154], [7.099, 0.85, 6.143], [1.597, 6.34, 5.812], [5.383, 0.73, 11.846], [5.424, 4.464, 12.127], [10.266, 9.864, 12.03], [4.735, 9.194, 8.82], [2.895, 8.698, 11.77], [6.748, 2.186, 5.276], [9.436, 4.572, 16.488], [2.865, 2.581, 6.279], [6.34, 3.605, 7.387], [8.898, 7.745, 6.201], [1.711, 3.65, 5.842], [1.023, 4.974, 6.453], [5.766, 0.5, 7.042], [2.812, 5.139, 12.191], [9.014, 7.257, 13.204], [5.43, 6.338, 5.918], [4.28, 2.982, 5.639], [7.001, 2.676, 10.976], [6.027, 9.98, 8.293], [9.657, 0.68, 7.973], [8.019, 5.106, 11.819], [5.428, 6.012, 7.533], [2.886, 7.628, 7.769], [1.308, 4.886, 8.055], [3.898, 4.016, 11.759], [1.341, 6.287, 10.307], [9.919, 5.189, 6.261], [6.542, 0.454, 9.47], [10.687, 5.464, 12.481], [6.574, 5.019, 8.169], [10.076, 2.051, 8.767], [5.82, 3.424, 5.846], [1.579, 2.994, 10.111], [6.685, 1.074, 10.958], [3.523, 2.53, 12.366], [1.55, 6.112, 11.902], [6.456, 7.503, 5.488], [3.494, 1.232, 10.11], [9.985, 4.488, 9.808], [7.07, 8.876, 7.702], [1.8, 7.661, 12.428], [6.761, 4.275, 11.205], [6.501, 4.91, 9.746], [9.119, 5.668, 12.877], [3.8, 1.054, 11.71], [9.484, 0.35, 10.984], [3.097, 2.569, 7.878], [2.08, 8.963, 5.682], [1.762, 10.338, 6.513], [2.645, 7.499, 6.164], [8.332, 1.097, 7.162], [2.472, 10.2, 7.957], [7.482, 9.965, 5.342], [10.321, 6.966, 8.212], [2.644, 8.685, 10.186], [4.007, 6.961, 5.474], [0.435, 5.692, 9.144], [2.925, 10.267, 12.219], [2.395, 1.121, 5.758], [9.534, 10.304, 9.399], [3.936, 3.824, 10.123], [0.201, 0.15, 6.842], [9.241, 6.435, 7.091], [7.943, 5.784, 7.782], [10.486, 2.926, 10.013], [3.154, 8.936, 8.69], [9.965, 1.921, 11.198], [3.017, 2.652, 9.472], [5.884, 4.93, 5.19], [6.79, 4.325, 22.625], [6.793, 7.826, 22.618], [9.318, 0.832, 22.819], [1.283, 7.724, 20.568], [9.315, 7.83, 22.816], [5.534, 0.825, 24.202], [4.109, 6.461, 19.303], [10.784, 4.328, 24.214], [4.064, 7.822, 22.809], [9.94, 7.277, 17.858], [8.046, 6.221, 21.037], [1.543, 0.838, 22.621], [6.035, 0.695, 19.693], [9.181, 9.484, 17.242], [5.535, 4.323, 24.208], [8.0, 0.867, 20.257], [4.659, 10.111, 15.988], [6.824, 2.577, 24.582], [10.946, 5.941, 20.132], [1.54, 4.326, 22.631], [10.784, 7.829, 24.203], [11.368, 9.868, 16.852], [10.081, 5.227, 18.299], [4.384, 2.571, 24.637], [2.785, 9.622, 20.871], [10.525, 0.949, 16.241], [1.576, 9.58, 24.565], [2.835, 9.452, 16.707], [2.952, 9.576, 23.098], [1.542, 7.824, 22.62], [4.068, 0.828, 22.812], [4.385, 9.573, 24.623], [4.999, 8.303, 19.624], [1.046, 0.544, 20.535], [7.111, 4.416, 20.364], [3.064, 4.64, 18.904], [9.634, 6.084, 24.636], [10.787, 0.829, 24.206], [6.795, 0.836, 22.623], [2.948, 2.576, 23.111], [7.675, 8.011, 18.658], [6.823, 9.576, 24.57], [2.356, 2.564, 20.911], [8.2, 6.078, 23.108], [8.478, 0.875, 16.228], [9.315, 4.329, 22.828], [5.928, 3.334, 19.095], [4.385, 6.078, 24.634], [3.497, 9.59, 18.928], [8.202, 9.58, 23.106], [8.343, 4.774, 18.899], [2.861, 6.065, 20.966], [6.873, 7.781, 20.511], [7.93, 2.686, 21.043], [5.533, 7.823, 24.198], [2.948, 6.073, 23.11], [9.637, 9.579, 24.634], [5.971, 6.783, 15.847], [1.574, 6.08, 24.582], [8.2, 2.579, 23.113], [5.109, 2.845, 16.609], [7.903, 9.483, 20.992], [7.955, 1.455, 18.168], [2.668, 2.797, 16.942], [9.906, 1.272, 19.976], [10.656, 9.262, 20.658], [1.624, 0.028, 18.664], [4.488, 5.986, 17.258], [9.636, 2.578, 24.642], [6.824, 6.077, 24.574], [1.576, 2.575, 24.585], [4.064, 4.324, 22.825], [1.788, 4.274, 20.384], [7.974, 7.464, 16.253], [8.15, 2.718, 15.44], [8.889, 4.678, 14.127], [3.794, 2.626, 15.856], [4.61, 9.361, 14.101], [3.549, 3.999, 15.12], [5.459, 8.444, 16.68], [9.689, 9.004, 13.678], [6.45, 0.572, 16.332], [8.531, 10.115, 14.502], [8.649, 8.034, 17.493], [6.33, 7.535, 13.855], [10.961, 8.894, 14.95], [7.965, 0.299, 11.553], [4.176, 6.897, 14.586], [1.394, 5.564, 16.917], [3.733, 1.357, 15.062], [8.333, 4.235, 15.512], [4.857, 7.919, 13.662], [2.964, 4.789, 16.901], [4.37, 0.58, 17.859], [4.332, 7.931, 12.172], [7.01, 4.956, 15.745], [5.697, 5.93, 20.283], [5.986, 1.723, 18.138], [2.493, 7.768, 18.913], [11.127, 3.665, 19.134]]}, "run_times": ["melt and quench of 2 cells with the learned potential PET-MAD, 64 runs (172 atoms): 2,159 to 6,848 s each on 4 vCPUs (AMD EPYC, Intel Xeon).", "r²SCAN relaxation, 127 runs (172 atoms): 137 to 785 s each on 16 vCPUs (AMD EPYC, Intel Xeon).", "HSE06 single point, 4 runs (172 atoms): 536 to 922 s each on 16 vCPUs (AMD EPYC, Intel Xeon)."]}